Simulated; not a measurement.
{"formula": "CaGeS2", "space_group": "Pmc2_1", "property": "lattice thermal conductivity", "of": {"temperature_K": 300}, "method": {"name": "the phonons' Boltzmann equation with three-phonon, four-phonon and isotope scattering, and wave-like tunnelling between branches, on forces from r²SCAN", "program": "The DFT code, phono3py 4.13 and FourPhonon 1.3, with our own scripts for the force constants", "known_error": "In our test of r²SCAN near 300 K on 44 crystals that are bonded in three dimensions, it lay typically 13% above single crystals' measured values and 50% above polycrystals', and one in ten was off by a factor of 2."}, "notes": ["The crystal is taken as perfectly ordered, and any mixing of its elements on one kind of site, as in a solid solution, would usually lower the conductivity, and greatly if their masses differ widely.", "The conductivity is a mean over directions, for the perfect lattice as it is at 0 K, whether or not that survives to this temperature.", "The force constants were fitted to the forces in 178 randomly displaced supercells, with Born charges found by perturbation theory with r²SCAN.", "The strongest bonds set the cubic forces' share, which says little of a loosely held atom.", "The carriers' medians are weighted by the heat that each mode carries, and that of the free path needn't be the product of the other two. These medians follow whichever modes still carry the heat, so more scattering can raise them.", "The carriers' speed along a direction is only its part that way, and the figures that name no direction are of the mean.", "Branches are counted from the lowest at each wavevector.", "The phonons' mesh has 1,275 wavevectors, and a listed mode's share of the heat is that of all its equivalent wavevectors together. The modes nearest Γ also stand for the longer waves that the mesh misses, so their shares, and those of the lowest frequencies, depend on the mesh.", "Tunnelling between branches is in the conductivity, and is left out of the shares of the heat and of the medians.", "An element's sites are numbered in the order in which the structure lists them.", "Wavevectors q are in the reciprocal axes of the conventional cell."], "structure": {"cell": {"a": 3.929, "b": 3.971, "c": 10.846}, "sites": [["Ca", "2a", 0, 0.1901, 0], ["Ge", "2b", 0.5, 0.3786, 0.2346], ["S", "2a", 0, 0.2402, 0.7252], ["S", "2b", 0.5, 0.3097, 0.4454]], "relaxed_in": "r²SCAN", "starting_structure": "a calculated one from the Open Quantum Materials Database"}, "values": {"conductivity_W_per_m_K": 2.5, "conductivity_by_axis_W_per_m_K": {"a": 3.4, "b": 2.6, "c": 1.6}, "isotopically_pure_conductivity_W_per_m_K": 2.5, "conductivity_in_100_nm_grains_W_per_m_K": 2.1, "conductivity_by_axis_within_one_100_nm_grain_W_per_m_K": {"a": 2.8, "b": 2.2, "c": 1.4}, "frequency_below_which_heat_is_carried_in_100_nm_grains_cm-1": {"50%": 77, "90%": 214}, "percent_of_heat_by_the_lowest_three_branches_in_100_nm_grains": 48, "lattice_thermal_diffusivity_mm2_per_s": 1.4, "isochoric_heat_capacity_MJ_per_m3_K": 1.82, "heat_carriers": {"median_free_path_nm": 8.7, "median_speed_km_per_s": 2.5, "median_lifetime_ps": 3.5, "percent_of_heat_capacity_that_carries_half_the_heat": 2.6}, "heat_carriers_along_the_best_direction": {"median_speed_km_per_s": 2.2, "median_lifetime_ps": 3.5, "percent_of_heat_capacity_that_carries_half_the_heat": 1.5}, "heat_carriers_along_the_worst_direction": {"median_speed_km_per_s": 1.8, "median_lifetime_ps": 3.4, "percent_of_heat_capacity_that_carries_half_the_heat": 0.89}, "frequency_below_which_heat_is_carried_cm-1": {"50%": 68, "90%": 205}, "percent_of_heat_by_frequency_cm-1": {"0 to 25": 11, "25 to 50": 24, "50 to 75": 20, "75 to 100": 11, "100 to 125": 8, "125 to 150": 7, "150 to 175": 4, "175 to 200": 3, "200 to 225": 4, "225 to 250": 3, "over 250": 4}, "percent_of_heat_by_branch": {"1": 23, "2": 19, "3": 13, "4": 6, "5": 7, "6": 3, "7 to 24": 29}, "modes_that_carry_the_most_heat": [{"branch": 3, "at": "q = (1/17, 0, 0)", "equivalent_wavevectors": 2, "frequency_cm-1": 26, "speed_km_per_s": 5.2, "lifetime_ps": 27, "percent_of_heat": 1.9}, {"branch": 1, "at": "q = (1/17, 0, 0)", "equivalent_wavevectors": 2, "frequency_cm-1": 15, "speed_km_per_s": 3.0, "lifetime_ps": 72, "percent_of_heat": 1.7}, {"branch": 2, "at": "q = (0, 0, 1/5)", "equivalent_wavevectors": 2, "frequency_cm-1": 18, "speed_km_per_s": 2.9, "lifetime_ps": 43, "percent_of_heat": 1.3}, {"branch": 3, "at": "q = (0, 1/15, 0)", "equivalent_wavevectors": 2, "frequency_cm-1": 27, "speed_km_per_s": 4.7, "lifetime_ps": 19, "percent_of_heat": 1.3}, {"branch": 2, "at": "q = (1/17, 1/15, 0)", "equivalent_wavevectors": 4, "frequency_cm-1": 20, "speed_km_per_s": 2.8, "lifetime_ps": 29, "percent_of_heat": 1.1}, {"branch": 3, "at": "q = (1/17, 0, 1/5)", "equivalent_wavevectors": 4, "frequency_cm-1": 40, "speed_km_per_s": 4.5, "lifetime_ps": 9.7, "percent_of_heat": 1.1}, {"branch": 2, "at": "q = (1/17, 0, 0)", "equivalent_wavevectors": 2, "frequency_cm-1": 19, "speed_km_per_s": 3.9, "lifetime_ps": 27, "percent_of_heat": 1.1}, {"branch": 1, "at": "q = (1/17, 1/15, 1/5)", "equivalent_wavevectors": 8, "frequency_cm-1": 20, "speed_km_per_s": 2.5, "lifetime_ps": 17, "percent_of_heat": 1.0}], "heat_capacity_weighted_anharmonic_linewidth_percent_of_frequency": 3.0, "cubic_forces_at_classical_thermal_displacements_percent_of_harmonic": 20, "four_phonon_percent_of_heat_carrying_phonons_scattering": 9, "tunnelling_percent_of_conductivity": 8}, "ground_state": {"method": "r²SCAN", "program": "dft", "energy_above_hull_meV_per_atom": 87, "magnetic_order": "none"}, "notes_on_the_results": {"notes": ["The conductivity would be 10% higher without four-phonon scattering, and 2% lower in the relaxation-time approximation.", "Our own correction for the longest sound waves, which phono3py's mesh samples poorly, gives 7% of the conductivity.", "The grains' walls are taken to scatter every phonon. The conductivity in grains includes 0.22 W/(m K) of tunnelling, which was calculated again with the walls' scattering added to the modes' widths. The values by axis within one grain include tunnelling.", "Tunnelling isn't calculated again for the mean values without four-phonon scattering and with one isotope of each element, but is held at 0.21 W/(m K).", "By the fitted force constants, the lowest optical mode at Γ is 43 cm⁻¹, moving the atoms mostly along b, with 41% of its kinetic energy on Ge, 37% on S (19% on S1 and 18% on S2) and 22% on Ca; and the lowest mode of the waves that double the cell, at q = (0, 0, 1/2), is 30 cm⁻¹, moving the atoms mostly along b, with 41% of its kinetic energy on Ge, 36% on S (19% on S2 and 18% on S1) and 22% on Ca. Under 40 cm⁻¹ the fit can be off by tens of cm⁻¹, and can hide a weak instability. A mode can be low because its atoms are heavy, so these shares needn't show which atom is held most loosely.", "A separate calculation of its harmonic spectrum, by frozen waves, found no imaginary mode at its own wavevectors.", "The remaining notes are on the crystal's structure and ground state.", "At its size, the gap in r²SCAN is typically 20 to 40% too narrow, by our tests, and can be under half the real one."]}, "run_times": {"this_property": ["Drawing of randomly displaced supercells: 1 s on 4 vCPUs (AMD EPYC).", "r²SCAN single point, 144 runs: from 9 s (24 atoms, 12 k-points) to 26 s (40 atoms, 2×2×2 k-mesh) on 4 vCPUs (AMD EPYC), summing to 40 min.", "r²SCAN single point, 38 runs: from 6 s (40 atoms, 12 k-points) to 15 s (40 atoms, 18 k-points) on 16 vCPUs (AMD EPYC), summing to 5.9 min.", "r²SCAN DFPT permittivity and Born charges with their ground state (8 atoms, 128 k-points, 1,000-point k-mesh for the density and further k-points of its own for the field's response): 1.7 min on 16 vCPUs (Intel Xeon).", "phono3py and FourPhonon, phonon Boltzmann transport with three-phonon scattering and randomly sampled four-phonon processes, after a fit of force constants to given forces (8 atoms, 1,275 three-phonon q-points): 11 min on 16 vCPUs (AMD EPYC).", "Together these used 7.6 vCPU-hours."]}}